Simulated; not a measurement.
{"formula": "Mg3CrHf2N6", "space_group": "C2/m", "property": "Bader charges", "method": {"name": "r²SCAN, with Bader's analysis of the density", "program": "our DFT code", "known_error": "In our tests on over 100 crystals, our DFT code's and VASP's mean charges of an element differed by 0.01 e in the median, and by about 0.3 e at most, in perchlorates, where our DFT code's match a calculation with all the electrons."}, "notes": ["Sites are numbered by element in the order of the structure's list, and are given only where an element's atoms differ by 0.05 e or more.", "A Bader charge is not an oxidation state: in a salt it's usually smaller, and in an alloy it also counts how the atoms share the space.", "Our own script averages the atoms' charges, and gives any maximum of the density on a bond between two like atoms of a non-metal or metalloid to those atoms.", "Electrons between the atoms, as in an electride, count as an atom's unless the density has a maximum there.", "The values leave out spin–orbit coupling.", "The remaining notes are on the crystal's structure and ground state.", "r²SCAN can give a metal moments that are too large, or that the real one lacks, and can choose the wrong order."], "caution": "The crystal's structure or ground state is in some doubt; see the notes after the results.", "values": {"mean_charges_e": {"Mg": 1.72, "Cr": 1.69, "Hf": 2.36, "N": -1.93}, "charges_of_unlike_sites_e": {"N1": -1.92, "N2": -2.03, "N3": -1.84}, "mean_basin_volumes_Å3": {"Mg": 4.8, "Cr": 7.9, "Hf": 10.0, "N": 14.2}}, "structure": {"cell": {"a": 13.533, "b": 3.12, "c": 6.197, "beta": 103.72}, "sites": [["Mg", "2a", 0, 0, 0], ["Mg", "4i", 0.3376, 0, 0.6679], ["Cr", "2c", 0, 0, 0.5], ["Hf", "4i", 0.3369, 0, 0.1768], ["N", "4i", 0.1595, 0, 0.5822], ["N", "4i", 0.1676, 0, 0.0769], ["N", "4i", 0.4987, 0, 0.2715]], "relaxed_in": "r²SCAN", "starting_structure": "a calculated one from the Alexandria database"}, "ground_state": {"method": "r²SCAN", "program": "our DFT code", "energy_above_hull_meV_per_atom": 62, "magnetic_order": "ferromagnetic", "kind_of_order_is_decided_in_this_method": false}, "notes_on_the_results": {"notes": ["The remaining notes are on the crystal's structure and ground state.", "The magnetic order is undecided, since the lowest states are too close to rank with confidence.", "The ground state's Fermi level lies about 0.4 eV below a gap of about 0.9 eV, with 1 hole between them for every 12 atoms.", "Without a U, r²SCAN may turn an insulating nitride with moments into a metal: in our tests HSE06 opened a gap of over 0.3 eV in 12 of 40 such metals."]}, "run_times": {"this_property": ["Our DFT code, r²SCAN single point with Bader charges (12 atoms, 960 k-points, spin-polarised): 67 s on 16 vCPUs (AMD EPYC)."]}}